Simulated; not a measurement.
{"material": "amorphous BInO₃ on 4H-SiC", "family": "amorphous insulators on GaN and silicon carbide", "design": {"channel": "4H-SiC", "host": "B", "guest": "In", "share": 0.5, "nitrogen": 0}, "what": "one periodic stack of amorphous BInO₃ and 4H-SiC(0001), with two interfaces", "formula": "In23B23C120H24O81Si120", "method": "Quenched from the melt with the learned potential PET-MAD, and partly relaxed in r²SCAN with the channel's inner planes held. The barriers use this stack's line-up, HSE06 edges for the channel, and dielectric-dependent PBE0 edges for the vibrating glass. The channel is two mirrored halves, whose backs are capped with hydrogen and face each other across a gap.", "check_against_measurements": {"summary": "Barriers for holes were compared with 18 photoemission values from three groups, mostly of simple oxides on GaN. A change of insulator within one group's values was 0.63 eV off, against 1.03 eV for predicting no change, but among the metal oxides alone it was hardly better than predicting no change. Barriers for electrons failed the same check (1.6 eV off, no better than no change), and oxynitrides, the interface's own dipole and the other properties are unchecked.", "properties": {"barrier for holes": {"bar": "missed, with an error in a change of 0.63 eV, where 0.5 was allowed and predicting no change gives 1.03", "least_change_taken_as_resolved": "0.65 eV"}}, "failed": {"barrier for electrons": "an error in a change of 1.63 eV, against a bar of 0.50 and 1.60 for predicting no change"}}, "known_limit": "Against 12 measured cases on GaN and SiC, ten of this method's conduction edges were within about 0.8 eV, as often high as low. MgO's was about 3 eV too low, and that of an oxide of Al and Ti 1.5 eV too high. So a change in the barrier for electrons between insulators was no better than predicting none.", "caveats": ["By our own rule, a cell is partly crystallised if its cations' strongest Bragg peak is over half a perfect crystal's. Glassy ones have 0.15 to 0.4 of it, and some lie between.", "The hybrid's gaps of these glasses can miss those of real films by about 2 eV either way. Silica's is 9.9 eV against a measured 8.9 (Afanas'ev and Stesmans, 2000), and MgO's barriers on GaN are 2.3 eV for holes and 0.1 for electrons, against a measured 1.2 and 2.8 (Supardan and colleagues, 2019)."], "quench_ps": 13.8, "partly_crystallised": false, "strongest_bragg_peak_of_the_cations": 0.22, "barriers_ev": {"electrons": -0.847, "holes": 2.597}, "r2scan_gap_at_one_k_point_ev": 1.337, "largest_force_left_ev_angstrom": 0.105, "structure_from_learned_potential": {"lattice_angstrom": [[9.228, 5.328, 0.0], [-9.228, 5.328, 0.0], [0.0, 0.0, 45.519]], "sites_fractional": [["Si", 0.9977, 0.5001, 0.6008], ["Si", 0.16, 0.8313, 0.6026], ["Si", 0.0095, 0.0108, 0.6024], ["Si", 0.1687, 0.3376, 0.6018], ["Si", 0.3337, 0.6652, 0.6013], ["Si", 0.3312, 0.168, 0.601], ["Si", 0.5008, 0.5015, 0.602], ["Si", 0.6675, 0.8346, 0.6031], ["Si", 0.502, 0.004, 0.6032], ["Si", 0.6733, 0.339, 0.6015], ["Si", 0.8376, 0.674, 0.5992], ["Si", 0.8336, 0.1705, 0.6046], ["C", 0.1659, 0.6675, 0.5888], ["C", 0.331, 0.9982, 0.5895], ["C", 0.1692, 0.1725, 0.5868], ["C", 0.3351, 0.5016, 0.5873], ["C", 0.5012, 0.8359, 0.589], ["C", 0.5024, 0.3336, 0.589], ["C", 0.6684, 0.6697, 0.588], ["C", 0.8363, 0.0034, 0.5905], ["C", 0.6679, 0.1696, 0.5887], ["C", 0.8351, 0.5052, 0.587], ["C", 0.0024, 0.8406, 0.5873], ["C", 0.9992, 0.3345, 0.5884], ["Si", 0.1665, 0.6668, 0.5469], ["Si", 0.3327, 0.9991, 0.5473], ["Si", 0.1667, 0.1677, 0.5463], ["Si", 0.3335, 0.5, 0.5465], ["Si", 0.5004, 0.8339, 0.5472], ["Si", 0.5003, 0.3332, 0.547], ["Si", 0.6666, 0.6674, 0.5466], ["Si", 0.8339, 0.0008, 0.5478], ["Si", 0.6669, 0.1669, 0.5472], ["Si", 0.8334, 0.5005, 0.546], ["Si", 0.0007, 0.8353, 0.5463], ["Si", 0.9995, 0.333, 0.547], ["C", 0.1667, 0.5, 0.533], ["C", 0.3333, 0.8333, 0.533], ["C", 0.1667, 1.0, 0.533], ["C", 0.3333, 0.3333, 0.533], ["C", 0.5, 0.6667, 0.533], ["C", 0.5, 0.1667, 0.533], ["C", 0.6667, 0.5, 0.533], ["C", 0.8333, 0.8333, 0.533], ["C", 0.6667, 1.0, 0.533], ["C", 0.8333, 0.3333, 0.533], ["C", 0.0, 0.6667, 0.533], ["C", 0.0, 0.1667, 0.533], ["Si", 0.1667, 0.5, 0.4914], ["Si", 0.3333, 0.8333, 0.4914], ["Si", 0.1667, 1.0, 0.4914], ["Si", 0.3333, 0.3333, 0.4914], ["Si", 0.5, 0.6667, 0.4914], ["Si", 0.5, 0.1667, 0.4914], ["Si", 0.6667, 0.5, 0.4914], ["Si", 0.8333, 0.8333, 0.4914], ["Si", 0.6667, 1.0, 0.4914], ["Si", 0.8333, 0.3333, 0.4914], ["Si", 0.0, 0.6667, 0.4914], ["Si", 0.0, 0.1667, 0.4914], ["C", 0.1667, 0.6667, 0.4776], ["C", 0.3333, 0.0, 0.4776], ["C", 0.1667, 0.1667, 0.4776], ["C", 0.3333, 0.5, 0.4776], ["C", 0.5, 0.8333, 0.4776], ["C", 0.5, 0.3333, 0.4776], ["C", 0.6667, 0.6667, 0.4776], ["C", 0.8333, 0.0, 0.4776], ["C", 0.6667, 0.1667, 0.4776], ["C", 0.8333, 0.5, 0.4776], ["C", 0.0, 0.8333, 0.4776], ["C", 0.0, 0.3333, 0.4776], ["Si", 0.1667, 0.6667, 0.4361], ["Si", 0.3333, 0.0, 0.4361], ["Si", 0.1667, 0.1667, 0.4361], ["Si", 0.3333, 0.5, 0.4361], ["Si", 0.5, 0.8333, 0.4361], ["Si", 0.5, 0.3333, 0.4361], ["Si", 0.6667, 0.6667, 0.4361], ["Si", 0.8333, 0.0, 0.4361], ["Si", 0.6667, 0.1667, 0.4361], ["Si", 0.8333, 0.5, 0.4361], ["Si", 0.0, 0.8333, 0.4361], ["Si", 0.0, 0.3333, 0.4361], ["C", 1.0, 0.5, 0.4224], ["C", 0.1667, 0.8333, 0.4224], ["C", 0.0, 0.0, 0.4224], ["C", 0.1667, 0.3333, 0.4224], ["C", 0.3333, 0.6667, 0.4224], ["C", 0.3333, 0.1667, 0.4224], ["C", 0.5, 0.5, 0.4224], ["C", 0.6667, 0.8333, 0.4224], ["C", 0.5, 1.0, 0.4224], ["C", 0.6667, 0.3333, 0.4224], ["C", 0.8333, 0.6667, 0.4224], ["C", 0.8333, 0.1667, 0.4224], ["Si", 1.0, 0.5, 0.3808], ["Si", 0.1667, 0.8333, 0.3808], ["Si", 0.0, 0.0, 0.3808], ["Si", 0.1667, 0.3333, 0.3808], ["Si", 0.3333, 0.6667, 0.3808], ["Si", 0.3333, 0.1667, 0.3808], ["Si", 0.5, 0.5, 0.3808], ["Si", 0.6667, 0.8333, 0.3808], ["Si", 0.5, 1.0, 0.3808], ["Si", 0.6667, 0.3333, 0.3808], ["Si", 0.8333, 0.6667, 0.3808], ["Si", 0.8333, 0.1667, 0.3808], ["C", 0.1667, 0.6667, 0.3669], ["C", 0.3333, 0.0, 0.3669], ["C", 0.1667, 0.1667, 0.3669], ["C", 0.3333, 0.5, 0.3669], ["C", 0.5, 0.8333, 0.3669], ["C", 0.5, 0.3333, 0.3669], ["C", 0.6667, 0.6667, 0.3669], ["C", 0.8333, 0.0, 0.3669], ["C", 0.6667, 0.1667, 0.3669], ["C", 0.8333, 0.5, 0.3669], ["C", 0.0, 0.8333, 0.3669], ["C", 0.0, 0.3333, 0.3669], ["H", 0.1667, 0.6667, 0.3434], ["H", 0.3333, 0.0, 0.3434], ["H", 0.1667, 0.1667, 0.3434], ["H", 0.3333, 0.5, 0.3434], ["H", 0.5, 0.8333, 0.3434], ["H", 0.5, 0.3333, 0.3434], ["H", 0.6667, 0.6667, 0.3434], ["H", 0.8333, 0.0, 0.3434], ["H", 0.6667, 0.1667, 0.3434], ["H", 0.8333, 0.5, 0.3434], ["H", 0.0, 0.8333, 0.3434], ["H", 0.0, 0.3333, 0.3434], ["Si", 0.9956, 0.4982, 0.9973], ["Si", 0.1647, 0.8349, 0.9972], ["Si", 0.9989, 0.0004, 0.9987], ["Si", 0.1669, 0.3333, 0.9999], ["Si", 0.3315, 0.6667, 0.9998], ["Si", 0.3337, 0.1674, 0.9986], ["Si", 0.4986, 0.5005, 0.0014], ["Si", 0.663, 0.8316, 0.999], ["Si", 0.4945, 0.9973, 0.9995], ["Si", 0.664, 0.3329, 0.0006], ["Si", 0.8318, 0.6666, 0.0021], ["Si", 0.8306, 0.1656, 0.9999], ["C", 0.1625, 0.6656, 0.0119], ["C", 0.3299, 0.9994, 0.0132], ["C", 0.1654, 0.1657, 0.0131], ["C", 0.3315, 0.5005, 0.014], ["C", 0.4975, 0.8321, 0.0136], ["C", 0.498, 0.3332, 0.014], ["C", 0.6647, 0.6671, 0.0146], ["C", 0.8319, 0.9993, 0.0129], ["C", 0.6639, 0.165, 0.0137], ["C", 0.8328, 0.4991, 0.0138], ["C", 0.9998, 0.8353, 0.0134], ["C", 0.9985, 0.3338, 0.0128], ["Si", 0.1656, 0.6666, 0.0542], ["Si", 0.3323, 0.9997, 0.0546], ["Si", 0.1663, 0.166, 0.0548], ["Si", 0.3329, 0.5002, 0.0553], ["Si", 0.4995, 0.8331, 0.055], ["Si", 0.4994, 0.3329, 0.0553], ["Si", 0.6662, 0.667, 0.0556], ["Si", 0.8333, 0.9998, 0.0548], ["Si", 0.666, 0.1661, 0.0551], ["Si", 0.8338, 0.4996, 0.0552], ["Si", 0.0008, 0.8345, 0.0549], ["Si", 0.9997, 0.3338, 0.0547], ["C", 0.1667, 0.5, 0.069], ["C", 0.3333, 0.8333, 0.069], ["C", 0.1667, 1.0, 0.069], ["C", 0.3333, 0.3333, 0.069], ["C", 0.5, 0.6667, 0.069], ["C", 0.5, 0.1667, 0.069], ["C", 0.6667, 0.5, 0.069], ["C", 0.8333, 0.8333, 0.069], ["C", 0.6667, 1.0, 0.069], ["C", 0.8333, 0.3333, 0.069], ["C", 0.0, 0.6667, 0.069], ["C", 0.0, 0.1667, 0.069], ["Si", 0.1667, 0.5, 0.1106], ["Si", 0.3333, 0.8333, 0.1106], ["Si", 0.1667, 1.0, 0.1106], ["Si", 0.3333, 0.3333, 0.1106], ["Si", 0.5, 0.6667, 0.1106], ["Si", 0.5, 0.1667, 0.1106], ["Si", 0.6667, 0.5, 0.1106], ["Si", 0.8333, 0.8333, 0.1106], ["Si", 0.6667, 1.0, 0.1106], ["Si", 0.8333, 0.3333, 0.1106], ["Si", 0.0, 0.6667, 0.1106], ["Si", 0.0, 0.1667, 0.1106], ["C", 0.1667, 0.6667, 0.1245], ["C", 0.3333, 0.0, 0.1245], ["C", 0.1667, 0.1667, 0.1245], ["C", 0.3333, 0.5, 0.1245], ["C", 0.5, 0.8333, 0.1245], ["C", 0.5, 0.3333, 0.1245], ["C", 0.6667, 0.6667, 0.1245], ["C", 0.8333, 0.0, 0.1245], ["C", 0.6667, 0.1667, 0.1245], ["C", 0.8333, 0.5, 0.1245], ["C", 0.0, 0.8333, 0.1245], ["C", 0.0, 0.3333, 0.1245], ["Si", 0.1667, 0.6667, 0.166], ["Si", 0.3333, 0.0, 0.166], ["Si", 0.1667, 0.1667, 0.166], ["Si", 0.3333, 0.5, 0.166], ["Si", 0.5, 0.8333, 0.166], ["Si", 0.5, 0.3333, 0.166], ["Si", 0.6667, 0.6667, 0.166], ["Si", 0.8333, 0.0, 0.166], ["Si", 0.6667, 0.1667, 0.166], ["Si", 0.8333, 0.5, 0.166], ["Si", 0.0, 0.8333, 0.166], ["Si", 0.0, 0.3333, 0.166], ["C", 1.0, 0.5, 0.1797], ["C", 0.1667, 0.8333, 0.1797], ["C", 0.0, 0.0, 0.1797], ["C", 0.1667, 0.3333, 0.1797], ["C", 0.3333, 0.6667, 0.1797], ["C", 0.3333, 0.1667, 0.1797], ["C", 0.5, 0.5, 0.1797], ["C", 0.6667, 0.8333, 0.1797], ["C", 0.5, 1.0, 0.1797], ["C", 0.6667, 0.3333, 0.1797], ["C", 0.8333, 0.6667, 0.1797], ["C", 0.8333, 0.1667, 0.1797], ["Si", 1.0, 0.5, 0.2213], ["Si", 0.1667, 0.8333, 0.2213], ["Si", 0.0, 0.0, 0.2213], ["Si", 0.1667, 0.3333, 0.2213], ["Si", 0.3333, 0.6667, 0.2213], ["Si", 0.3333, 0.1667, 0.2213], ["Si", 0.5, 0.5, 0.2213], ["Si", 0.6667, 0.8333, 0.2213], ["Si", 0.5, 1.0, 0.2213], ["Si", 0.6667, 0.3333, 0.2213], ["Si", 0.8333, 0.6667, 0.2213], ["Si", 0.8333, 0.1667, 0.2213], ["C", 0.1667, 0.6667, 0.2351], ["C", 0.3333, 0.0, 0.2351], ["C", 0.1667, 0.1667, 0.2351], ["C", 0.3333, 0.5, 0.2351], ["C", 0.5, 0.8333, 0.2351], ["C", 0.5, 0.3333, 0.2351], ["C", 0.6667, 0.6667, 0.2351], ["C", 0.8333, 0.0, 0.2351], ["C", 0.6667, 0.1667, 0.2351], ["C", 0.8333, 0.5, 0.2351], ["C", 0.0, 0.8333, 0.2351], ["C", 0.0, 0.3333, 0.2351], ["H", 0.1667, 0.6667, 0.2586], ["H", 0.3333, 0.0, 0.2586], ["H", 0.1667, 0.1667, 0.2586], ["H", 0.3333, 0.5, 0.2586], ["H", 0.5, 0.8333, 0.2586], ["H", 0.5, 0.3333, 0.2586], ["H", 0.6667, 0.6667, 0.2586], ["H", 0.8333, 0.0, 0.2586], ["H", 0.6667, 0.1667, 0.2586], ["H", 0.8333, 0.5, 0.2586], ["H", 0.0, 0.8333, 0.2586], ["H", 0.0, 0.3333, 0.2586], ["B", 0.3209, 0.6361, 0.9354], ["B", 0.7968, 0.2939, 0.8886], ["O", 0.3783, 0.0658, 0.758], ["O", 0.9641, 0.7866, 0.6808], ["O", 0.4408, 0.9725, 0.8629], ["O", 0.7806, 0.4602, 0.8385], ["O", 0.4234, 0.5725, 0.8521], ["O", 0.6323, 0.0061, 0.7576], ["O", 0.3324, 0.67, 0.9639], ["O", 0.7677, 0.3065, 0.7791], ["B", 0.5839, 0.946, 0.7854], ["In", 0.0116, 0.3228, 0.9385], ["O", 0.9123, 0.4156, 0.8741], ["In", 0.8156, 0.8195, 0.9382], ["O", 0.0545, 0.3554, 0.6995], ["O", 0.963, 0.2541, 0.7769], ["In", 0.182, 0.1092, 0.9337], ["O", 0.172, 0.3333, 0.9641], ["O", 0.313, 0.8951, 0.7196], ["O", 0.7138, 0.683, 0.8499], ["O", 0.2392, 0.5401, 0.7507], ["B", 0.9086, 0.3452, 0.7732], ["O", 0.8897, 0.2037, 0.827], ["O", 0.7194, 0.3243, 0.9106], ["O", 0.5505, 0.8088, 0.7913], ["O", 0.8239, 0.1683, 0.7147], ["O", 0.2833, 0.6956, 0.6904], ["In", 0.9907, 0.2106, 0.8679], ["O", 0.8021, 0.5293, 0.7284], ["O", 0.6576, 0.8228, 0.6393], ["O", 0.1298, 0.9156, 0.7468], ["B", 0.9647, 0.1946, 0.8036], ["O", 0.218, 0.0722, 0.8208], ["O", 0.0348, 0.0461, 0.8546], ["O", 0.9034, 0.8196, 0.8167], ["O", 0.1801, 0.3945, 0.8537], ["O", 0.6642, 0.3322, 0.9648], ["B", 0.2798, 0.5313, 0.8432], ["O", 0.0471, 0.0313, 0.6384], ["O", 0.1194, 0.8125, 0.6386], ["In", 0.6663, 0.6542, 0.6634], ["In", 0.7797, 0.5097, 0.935], ["O", 0.4348, 0.316, 0.8752], ["O", 0.9922, 0.4791, 0.7621], ["O", 0.1241, 0.6582, 0.7295], ["O", 0.5912, 0.9704, 0.6951], ["In", 0.6462, 0.1465, 0.9403], ["O", 0.4056, 0.5746, 0.9244], ["O", 0.7861, 0.7841, 0.737], ["B", 0.8988, 0.5194, 0.8577], ["O", 0.1691, 0.3349, 0.637], ["O", 0.6289, 0.5818, 0.921], ["O", 0.51, 0.0091, 0.639], ["In", 0.3472, 0.2219, 0.7836], ["O", 0.849, 0.4658, 0.6808], ["O", 0.2582, 0.6291, 0.8292], ["In", 0.6066, 0.1869, 0.7479], ["O", 0.8307, 0.6667, 0.9665], ["In", 0.2025, 0.4819, 0.6693], ["B", 0.0902, 0.0706, 0.8261], ["B", 0.1466, 0.1498, 0.7082], ["O", 0.8295, 0.1684, 0.9634], ["O", 0.607, 0.9889, 0.9047], ["B", 0.9665, 0.2199, 0.7081], ["O", 0.2086, 0.1451, 0.6813], ["O", 0.5626, 0.7151, 0.6972], ["O", 0.925, 0.7321, 0.9121], ["B", 0.6889, 0.9346, 0.8904], ["In", 0.4654, 0.8055, 0.8327], ["O", 0.9764, 0.4958, 0.6372], ["In", 0.9268, 0.8128, 0.8663], ["In", 0.7188, 0.9307, 0.7254], ["O", 0.3248, 0.4087, 0.7811], ["O", 0.6695, 0.6051, 0.8016], ["In", 0.344, 0.1025, 0.86], ["O", 0.0502, 0.1323, 0.8043], ["O", 0.8321, 0.1783, 0.6399], ["B", 0.8453, 0.4441, 0.6518], ["B", 0.2457, 0.7515, 0.713], ["O", 0.1364, 0.2513, 0.9077], ["O", 0.3424, 0.1778, 0.9631], ["In", 0.4382, 0.3179, 0.7084], ["B", 0.1196, 0.5518, 0.7481], ["B", 0.182, 0.1154, 0.6516], ["O", 0.9962, 0.9995, 0.9615], ["O", 0.5618, 0.0248, 0.8067], ["B", 0.7693, 0.7123, 0.8206], ["O", 0.2035, 0.9867, 0.8986], ["O", 0.3281, 0.6558, 0.6372], ["B", 0.2686, 0.9553, 0.7423], ["O", 0.4655, 0.5716, 0.7413], ["O", 0.9958, 0.6606, 0.8619], ["In", 0.1431, 0.7797, 0.9186], ["O", 0.869, 0.221, 0.9027], ["O", 0.2424, 0.208, 0.7302], ["O", 0.6601, 0.8248, 0.9635], ["O", 0.4964, 0.5024, 0.9657], ["In", 0.4728, 0.8249, 0.6644], ["O", 0.5291, 0.346, 0.7525], ["O", 0.6329, 0.4864, 0.6904], ["O", 0.7108, 0.3612, 0.6377], ["In", 0.9615, 0.7513, 0.726], ["B", 0.9898, 0.7688, 0.6531], ["In", 0.6642, 0.5748, 0.7578], ["B", 0.737, 0.4489, 0.7018], ["In", 0.5727, 0.4631, 0.8417], ["O", 0.6493, 0.9393, 0.8611], ["B", 0.5186, 0.5591, 0.9388], ["O", 0.7931, 0.9078, 0.8985], ["O", 0.9816, 0.4873, 0.9603], ["O", 0.4994, 0.2632, 0.8192], ["In", 0.3292, 0.4221, 0.8889], ["In", 0.7011, 0.1644, 0.6743], ["O", 0.5074, 0.5051, 0.6369], ["B", 0.5832, 0.0301, 0.8738], ["O", 0.2356, 0.6482, 0.915], ["O", 0.6318, 0.2763, 0.7048], ["O", 0.8557, 0.6897, 0.6362], ["O", 0.0028, 0.1092, 0.7097], ["B", 0.461, 0.5903, 0.7107], ["O", 0.1614, 0.8443, 0.9618], ["O", 0.3688, 0.474, 0.6944], ["O", 0.3094, 0.1605, 0.6366], ["B", 0.3342, 0.4968, 0.7599], ["O", 0.4882, 0.9927, 0.9641], ["O", 0.6788, 0.1831, 0.8681], ["In", 0.6935, 0.2406, 0.8229]]}, "structure_after_r2scan": {"lattice_angstrom": [[9.228, 5.328, 0.0], [-9.228, 5.328, 0.0], [0.0, 0.0, 45.519]], "sites_fractional": [["Si", 0.9976, 0.4976, 0.6008], ["Si", 0.1606, 0.8289, 0.6024], ["Si", 0.0085, 0.007, 0.6024], ["Si", 0.168, 0.3343, 0.6021], ["Si", 0.3321, 0.6621, 0.6015], ["Si", 0.3309, 0.1653, 0.6013], ["Si", 0.4996, 0.4985, 0.6023], ["Si", 0.6669, 0.8313, 0.6034], ["Si", 0.5017, 0.0016, 0.6035], ["Si", 0.6723, 0.3362, 0.6013], ["Si", 0.8376, 0.6711, 0.5992], ["Si", 0.8336, 0.1678, 0.6045], ["C", 0.1656, 0.6652, 0.5888], ["C", 0.3316, 0.9966, 0.5897], ["C", 0.1687, 0.1697, 0.587], ["C", 0.3343, 0.4991, 0.5876], ["C", 0.5005, 0.8333, 0.5894], ["C", 0.5016, 0.3314, 0.5892], ["C", 0.668, 0.6668, 0.5883], ["C", 0.8355, 0.0005, 0.5907], ["C", 0.6675, 0.1671, 0.5889], ["C", 0.8348, 0.5029, 0.587], ["C", 0.0021, 0.8379, 0.5874], ["C", 0.9992, 0.3323, 0.5886], ["Si", 0.1664, 0.6663, 0.5468], ["Si", 0.3329, 0.9988, 0.5473], ["Si", 0.1667, 0.1673, 0.5463], ["Si", 0.3333, 0.4995, 0.5466], ["Si", 0.5003, 0.8334, 0.5473], ["Si", 0.5001, 0.3327, 0.547], ["Si", 0.6666, 0.6669, 0.5467], ["Si", 0.8339, 0.0003, 0.5477], ["Si", 0.6667, 0.1664, 0.5472], ["Si", 0.8334, 0.5002, 0.546], ["Si", 0.0006, 0.8348, 0.5462], ["Si", 0.9996, 0.3327, 0.547], ["C", 0.1667, 0.5, 0.533], ["C", 0.3333, 0.8333, 0.533], ["C", 0.1667, 1.0, 0.533], ["C", 0.3333, 0.3333, 0.533], ["C", 0.5, 0.6667, 0.533], ["C", 0.5, 0.1667, 0.533], ["C", 0.6667, 0.5, 0.533], ["C", 0.8333, 0.8333, 0.533], ["C", 0.6667, 1.0, 0.533], ["C", 0.8333, 0.3333, 0.533], ["C", 0.0, 0.6667, 0.533], ["C", 0.0, 0.1667, 0.533], ["Si", 0.1667, 0.5, 0.4914], ["Si", 0.3333, 0.8333, 0.4914], ["Si", 0.1667, 1.0, 0.4914], ["Si", 0.3333, 0.3333, 0.4914], ["Si", 0.5, 0.6667, 0.4914], ["Si", 0.5, 0.1667, 0.4914], ["Si", 0.6667, 0.5, 0.4914], ["Si", 0.8333, 0.8333, 0.4914], ["Si", 0.6667, 1.0, 0.4914], ["Si", 0.8333, 0.3333, 0.4914], ["Si", 0.0, 0.6667, 0.4914], ["Si", 0.0, 0.1667, 0.4914], ["C", 0.1667, 0.6667, 0.4776], ["C", 0.3333, 0.0, 0.4776], ["C", 0.1667, 0.1667, 0.4776], ["C", 0.3333, 0.5, 0.4776], ["C", 0.5, 0.8333, 0.4776], ["C", 0.5, 0.3333, 0.4776], ["C", 0.6667, 0.6667, 0.4776], ["C", 0.8333, 0.0, 0.4776], ["C", 0.6667, 0.1667, 0.4776], ["C", 0.8333, 0.5, 0.4776], ["C", 0.0, 0.8333, 0.4776], ["C", 0.0, 0.3333, 0.4776], ["Si", 0.1667, 0.6667, 0.4361], ["Si", 0.3333, 0.0, 0.4361], ["Si", 0.1667, 0.1667, 0.4361], ["Si", 0.3333, 0.5, 0.4361], ["Si", 0.5, 0.8333, 0.4361], ["Si", 0.5, 0.3333, 0.4361], ["Si", 0.6667, 0.6667, 0.4361], ["Si", 0.8333, 0.0, 0.4361], ["Si", 0.6667, 0.1667, 0.4361], ["Si", 0.8333, 0.5, 0.4361], ["Si", 0.0, 0.8333, 0.4361], ["Si", 0.0, 0.3333, 0.4361], ["C", 1.0, 0.5, 0.4224], ["C", 0.1667, 0.8333, 0.4224], ["C", 0.0, 0.0, 0.4224], ["C", 0.1667, 0.3333, 0.4224], ["C", 0.3333, 0.6667, 0.4224], ["C", 0.3333, 0.1667, 0.4224], ["C", 0.5, 0.5, 0.4224], ["C", 0.6667, 0.8333, 0.4224], ["C", 0.5, 1.0, 0.4224], ["C", 0.6667, 0.3333, 0.4224], ["C", 0.8333, 0.6667, 0.4224], ["C", 0.8333, 0.1667, 0.4224], ["Si", 1.0, 0.5, 0.3808], ["Si", 0.1667, 0.8333, 0.3808], ["Si", 0.0, 0.0, 0.3808], ["Si", 0.1667, 0.3333, 0.3808], ["Si", 0.3333, 0.6667, 0.3808], ["Si", 0.3333, 0.1667, 0.3808], ["Si", 0.5, 0.5, 0.3808], ["Si", 0.6667, 0.8333, 0.3808], ["Si", 0.5, 1.0, 0.3808], ["Si", 0.6667, 0.3333, 0.3808], ["Si", 0.8333, 0.6667, 0.3808], ["Si", 0.8333, 0.1667, 0.3808], ["C", 0.1667, 0.6667, 0.3669], ["C", 0.3333, 0.0, 0.3669], ["C", 0.1667, 0.1667, 0.3669], ["C", 0.3333, 0.5, 0.3669], ["C", 0.5, 0.8333, 0.3669], ["C", 0.5, 0.3333, 0.3669], ["C", 0.6667, 0.6667, 0.3669], ["C", 0.8333, 0.0, 0.3669], ["C", 0.6667, 0.1667, 0.3669], ["C", 0.8333, 0.5, 0.3669], ["C", 0.0, 0.8333, 0.3669], ["C", 0.0, 0.3333, 0.3669], ["H", 0.1667, 0.6667, 0.3434], ["H", 0.3333, 0.0, 0.3434], ["H", 0.1667, 0.1667, 0.3434], ["H", 0.3333, 0.5, 0.3434], ["H", 0.5, 0.8333, 0.3434], ["H", 0.5, 0.3333, 0.3434], ["H", 0.6667, 0.6667, 0.3434], ["H", 0.8333, 0.0, 0.3434], ["H", 0.6667, 0.1667, 0.3434], ["H", 0.8333, 0.5, 0.3434], ["H", 0.0, 0.8333, 0.3434], ["H", 0.0, 0.3333, 0.3434], ["Si", 0.9973, 0.4991, 0.998], ["Si", 0.1659, 0.8348, 0.9985], ["Si", 0.0006, 0.0007, 0.9992], ["Si", 0.1672, 0.3314, 0.0001], ["Si", 0.3324, 0.6664, 0.0003], ["Si", 0.3355, 0.1671, 0.9995], ["Si", 0.4994, 0.5004, 0.0014], ["Si", 0.6643, 0.8314, 0.9992], ["Si", 0.4952, 0.9966, 0.9997], ["Si", 0.6646, 0.333, 0.0008], ["Si", 0.8328, 0.6669, 0.0022], ["Si", 0.8316, 0.1657, 0.9999], ["C", 0.1641, 0.6656, 0.0124], ["C", 0.3316, 0.9993, 0.0137], ["C", 0.1669, 0.1654, 0.0134], ["C", 0.3317, 0.4994, 0.0139], ["C", 0.4987, 0.8318, 0.0136], ["C", 0.4994, 0.3339, 0.0142], ["C", 0.6655, 0.6667, 0.0145], ["C", 0.8329, 0.9995, 0.0129], ["C", 0.6648, 0.165, 0.0135], ["C", 0.8335, 0.4992, 0.0138], ["C", 0.0001, 0.8351, 0.0138], ["C", 0.9997, 0.3337, 0.0127], ["Si", 0.1657, 0.6663, 0.0546], ["Si", 0.3328, 0.9997, 0.0549], ["Si", 0.1665, 0.1659, 0.055], ["Si", 0.3328, 0.4998, 0.0553], ["Si", 0.4998, 0.833, 0.055], ["Si", 0.4998, 0.3331, 0.0554], ["Si", 0.6662, 0.6668, 0.0556], ["Si", 0.8333, 0.9997, 0.0548], ["Si", 0.6661, 0.166, 0.0551], ["Si", 0.8338, 0.4997, 0.0553], ["Si", 0.0006, 0.8344, 0.0551], ["Si", 1.0, 0.3338, 0.0548], ["C", 0.1667, 0.5, 0.069], ["C", 0.3333, 0.8333, 0.069], ["C", 0.1667, 1.0, 0.069], ["C", 0.3333, 0.3333, 0.069], ["C", 0.5, 0.6667, 0.069], ["C", 0.5, 0.1667, 0.069], ["C", 0.6667, 0.5, 0.069], ["C", 0.8333, 0.8333, 0.069], ["C", 0.6667, 1.0, 0.069], ["C", 0.8333, 0.3333, 0.069], ["C", 0.0, 0.6667, 0.069], ["C", 0.0, 0.1667, 0.069], ["Si", 0.1667, 0.5, 0.1106], ["Si", 0.3333, 0.8333, 0.1106], ["Si", 0.1667, 1.0, 0.1106], ["Si", 0.3333, 0.3333, 0.1106], ["Si", 0.5, 0.6667, 0.1106], ["Si", 0.5, 0.1667, 0.1106], ["Si", 0.6667, 0.5, 0.1106], ["Si", 0.8333, 0.8333, 0.1106], ["Si", 0.6667, 1.0, 0.1106], ["Si", 0.8333, 0.3333, 0.1106], ["Si", 0.0, 0.6667, 0.1106], ["Si", 0.0, 0.1667, 0.1106], ["C", 0.1667, 0.6667, 0.1245], ["C", 0.3333, 0.0, 0.1245], ["C", 0.1667, 0.1667, 0.1245], ["C", 0.3333, 0.5, 0.1245], ["C", 0.5, 0.8333, 0.1245], ["C", 0.5, 0.3333, 0.1245], ["C", 0.6667, 0.6667, 0.1245], ["C", 0.8333, 0.0, 0.1245], ["C", 0.6667, 0.1667, 0.1245], ["C", 0.8333, 0.5, 0.1245], ["C", 0.0, 0.8333, 0.1245], ["C", 0.0, 0.3333, 0.1245], ["Si", 0.1667, 0.6667, 0.166], ["Si", 0.3333, 0.0, 0.166], ["Si", 0.1667, 0.1667, 0.166], ["Si", 0.3333, 0.5, 0.166], ["Si", 0.5, 0.8333, 0.166], ["Si", 0.5, 0.3333, 0.166], ["Si", 0.6667, 0.6667, 0.166], ["Si", 0.8333, 0.0, 0.166], ["Si", 0.6667, 0.1667, 0.166], ["Si", 0.8333, 0.5, 0.166], ["Si", 0.0, 0.8333, 0.166], ["Si", 0.0, 0.3333, 0.166], ["C", 1.0, 0.5, 0.1797], ["C", 0.1667, 0.8333, 0.1797], ["C", 0.0, 0.0, 0.1797], ["C", 0.1667, 0.3333, 0.1797], ["C", 0.3333, 0.6667, 0.1797], ["C", 0.3333, 0.1667, 0.1797], ["C", 0.5, 0.5, 0.1797], ["C", 0.6667, 0.8333, 0.1797], ["C", 0.5, 1.0, 0.1797], ["C", 0.6667, 0.3333, 0.1797], ["C", 0.8333, 0.6667, 0.1797], ["C", 0.8333, 0.1667, 0.1797], ["Si", 1.0, 0.5, 0.2213], ["Si", 0.1667, 0.8333, 0.2213], ["Si", 0.0, 0.0, 0.2213], ["Si", 0.1667, 0.3333, 0.2213], ["Si", 0.3333, 0.6667, 0.2213], ["Si", 0.3333, 0.1667, 0.2213], ["Si", 0.5, 0.5, 0.2213], ["Si", 0.6667, 0.8333, 0.2213], ["Si", 0.5, 1.0, 0.2213], ["Si", 0.6667, 0.3333, 0.2213], ["Si", 0.8333, 0.6667, 0.2213], ["Si", 0.8333, 0.1667, 0.2213], ["C", 0.1667, 0.6667, 0.2351], ["C", 0.3333, 0.0, 0.2351], ["C", 0.1667, 0.1667, 0.2351], ["C", 0.3333, 0.5, 0.2351], ["C", 0.5, 0.8333, 0.2351], ["C", 0.5, 0.3333, 0.2351], ["C", 0.6667, 0.6667, 0.2351], ["C", 0.8333, 0.0, 0.2351], ["C", 0.6667, 0.1667, 0.2351], ["C", 0.8333, 0.5, 0.2351], ["C", 0.0, 0.8333, 0.2351], ["C", 0.0, 0.3333, 0.2351], ["H", 0.1667, 0.6667, 0.2586], ["H", 0.3333, 0.0, 0.2586], ["H", 0.1667, 0.1667, 0.2586], ["H", 0.3333, 0.5, 0.2586], ["H", 0.5, 0.8333, 0.2586], ["H", 0.5, 0.3333, 0.2586], ["H", 0.6667, 0.6667, 0.2586], ["H", 0.8333, 0.0, 0.2586], ["H", 0.6667, 0.1667, 0.2586], ["H", 0.8333, 0.5, 0.2586], ["H", 0.0, 0.8333, 0.2586], ["H", 0.0, 0.3333, 0.2586], ["B", 0.3309, 0.6471, 0.9355], ["B", 0.806, 0.2936, 0.8882], ["O", 0.3766, 0.0505, 0.7587], ["O", 0.9716, 0.7768, 0.6811], ["O", 0.4449, 0.9771, 0.8633], ["O", 0.788, 0.4475, 0.8361], ["O", 0.4108, 0.6136, 0.856], ["O", 0.6338, 0.9881, 0.7568], ["O", 0.3318, 0.666, 0.9644], ["O", 0.7657, 0.2911, 0.7773], ["B", 0.5861, 0.9303, 0.7847], ["In", 0.0126, 0.3286, 0.9384], ["O", 0.9208, 0.4151, 0.8731], ["In", 0.824, 0.8252, 0.939], ["O", 0.0639, 0.3497, 0.7016], ["O", 0.9593, 0.2374, 0.7754], ["In", 0.1901, 0.1381, 0.9356], ["O", 0.1669, 0.322, 0.9639], ["O", 0.3134, 0.8829, 0.72], ["O", 0.7029, 0.667, 0.849], ["O", 0.2444, 0.5335, 0.7535], ["B", 0.9072, 0.3311, 0.7719], ["O", 0.8948, 0.1984, 0.826], ["O", 0.7351, 0.3275, 0.9111], ["O", 0.5518, 0.7962, 0.7928], ["O", 0.8243, 0.164, 0.7139], ["O", 0.2915, 0.6839, 0.6919], ["In", 0.0079, 0.2241, 0.8669], ["O", 0.8028, 0.5131, 0.7284], ["O", 0.6569, 0.816, 0.6397], ["O", 0.1278, 0.8972, 0.748], ["B", 0.9669, 0.1853, 0.8024], ["O", 0.2209, 0.0665, 0.8217], ["O", 0.0421, 0.0498, 0.8554], ["O", 0.8971, 0.8258, 0.8194], ["O", 0.1896, 0.4043, 0.8507], ["O", 0.6657, 0.3326, 0.9649], ["B", 0.2717, 0.5489, 0.8425], ["O", 0.045, 0.0237, 0.6387], ["O", 0.1227, 0.809, 0.6384], ["In", 0.667, 0.6442, 0.6628], ["In", 0.7875, 0.5106, 0.936], ["O", 0.4388, 0.3285, 0.8717], ["O", 0.9957, 0.4696, 0.7636], ["O", 0.1282, 0.6458, 0.7304], ["O", 0.5949, 0.9599, 0.6949], ["In", 0.6464, 0.1471, 0.9409], ["O", 0.417, 0.5865, 0.9245], ["O", 0.7917, 0.7741, 0.737], ["B", 0.9024, 0.515, 0.8561], ["O", 0.1674, 0.3267, 0.6374], ["O", 0.635, 0.5803, 0.9214], ["O", 0.5097, 0.0046, 0.6397], ["In", 0.3463, 0.209, 0.7832], ["O", 0.8465, 0.4466, 0.6811], ["O", 0.2461, 0.6359, 0.8255], ["In", 0.6025, 0.1672, 0.747], ["O", 0.8343, 0.6688, 0.9665], ["In", 0.2046, 0.4728, 0.6696], ["B", 0.0935, 0.0669, 0.8267], ["B", 0.1432, 0.1372, 0.7088], ["O", 0.8318, 0.1705, 0.9632], ["O", 0.6123, 0.9914, 0.9048], ["B", 0.9671, 0.2136, 0.7084], ["O", 0.2048, 0.135, 0.6816], ["O", 0.5674, 0.7042, 0.6976], ["O", 0.9409, 0.7491, 0.9121], ["B", 0.6907, 0.9344, 0.8899], ["In", 0.4574, 0.8118, 0.8327], ["O", 0.9762, 0.492, 0.6374], ["In", 0.9138, 0.8081, 0.8675], ["In", 0.7273, 0.9221, 0.724], ["O", 0.3354, 0.4022, 0.7822], ["O", 0.6819, 0.6004, 0.8001], ["In", 0.3462, 0.1067, 0.8612], ["O", 0.0556, 0.127, 0.804], ["O", 0.8331, 0.1749, 0.6401], ["B", 0.8443, 0.435, 0.6515], ["B", 0.2493, 0.739, 0.7138], ["O", 0.1551, 0.2756, 0.9064], ["O", 0.3474, 0.1776, 0.964], ["In", 0.4354, 0.304, 0.7074], ["B", 0.1238, 0.5416, 0.7496], ["B", 0.1797, 0.1079, 0.6516], ["O", 0.0012, 0.0038, 0.9618], ["O", 0.5627, 0.0144, 0.8051], ["B", 0.7663, 0.7093, 0.8204], ["O", 0.2295, 0.0137, 0.9018], ["O", 0.3235, 0.6503, 0.6375], ["B", 0.2669, 0.9404, 0.7429], ["O", 0.469, 0.5651, 0.7419], ["O", 0.9843, 0.6569, 0.8607], ["In", 0.1622, 0.8041, 0.9202], ["O", 0.8788, 0.2196, 0.9015], ["O", 0.2407, 0.1917, 0.7306], ["O", 0.6629, 0.8238, 0.9635], ["O", 0.4973, 0.5025, 0.9656], ["In", 0.4747, 0.8165, 0.6638], ["O", 0.527, 0.3323, 0.7519], ["O", 0.635, 0.4772, 0.6907], ["O", 0.7092, 0.3572, 0.6377], ["In", 0.9628, 0.7354, 0.7255], ["B", 0.9936, 0.7638, 0.6529], ["In", 0.6646, 0.5609, 0.7564], ["B", 0.7359, 0.435, 0.7015], ["In", 0.5885, 0.4493, 0.8383], ["O", 0.6519, 0.9425, 0.8609], ["B", 0.5249, 0.5627, 0.9389], ["O", 0.79, 0.8998, 0.898], ["O", 0.9836, 0.4891, 0.9607], ["O", 0.5038, 0.2483, 0.8179], ["In", 0.3467, 0.4465, 0.8867], ["In", 0.6953, 0.1535, 0.6732], ["O", 0.5027, 0.4988, 0.6374], ["B", 0.5884, 0.0323, 0.874], ["O", 0.2505, 0.6686, 0.9153], ["O", 0.6241, 0.2603, 0.7043], ["O", 0.8576, 0.6869, 0.6365], ["O", 0.9994, 0.0989, 0.7108], ["B", 0.4639, 0.5811, 0.7112], ["O", 0.1609, 0.8419, 0.9634], ["O", 0.3699, 0.4628, 0.6955], ["O", 0.3085, 0.1555, 0.6371], ["B", 0.3411, 0.4905, 0.7613], ["O", 0.489, 0.9904, 0.9642], ["O", 0.6835, 0.1858, 0.8682], ["In", 0.6987, 0.2258, 0.8217]]}, "definitions": "The barrier for holes is the channel's valence edge less the insulator's, and that for electrons is the insulator's conduction edge less the channel's. By our own rule, the glass's valence edge passes over one filled level for every 20 anions, which in oxides usually puts it 0.2 to 0.7 eV under the highest, and with nitrogen can put it further. Its conduction edge passes over up to as many empty levels that are spread over fewer than ten atoms.", "run_times": ["r²SCAN and HSE06 on the channel's crystal (8 atoms): 8 s on 16 vCPUs (Intel Xeon).", "melt, quench and vibrations of the glass with PET-MAD, 6 runs (125 atoms): 1,385 to 3,505 s each on 4 vCPUs (AMD EPYC, Intel Xeon).", "r²SCAN relaxation of the glass in the DFT code, 6 runs (125 atoms): 205 to 581 s each on 16 vCPUs (AMD EPYC, Intel Xeon).", "levels of the glass in the DFT code, once with HSE06 and twice with dielectric-dependent PBE0, 6 runs (125 atoms): 385 to 1,865 s each on 16 vCPUs (AMD EPYC, Intel Xeon).", "melt and quench of the insulator on the channel with PET-MAD, 10 runs (295 atoms): 1,582 to 6,451 s each on 16 vCPUs (AMD EPYC).", "r²SCAN relaxation of the stack in the DFT code, 10 runs (391 atoms): 190 to 1,084 s each on 16 vCPUs (AMD EPYC, Intel Xeon)."]}